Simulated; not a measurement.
{"formula": "MgSb3", "space_group": "Cmcm", "property": "Bader charges", "method": {"name": "r²SCAN+rVV10, with Bader's analysis of the density", "program": "our DFT code", "known_error": "In our tests on over 100 crystals, our DFT code's and VASP's mean charges of an element differed by 0.01 e in the median, and by about 0.3 e at most, in perchlorates, where our DFT code's match a calculation with all the electrons."}, "notes": ["Sites are numbered by element in the order of the structure's list, and are given only where an element's atoms differ by 0.05 e or more.", "A Bader charge is not an oxidation state: in a salt it's usually smaller, and in an alloy it also counts how the atoms share the space.", "Our own script averages the atoms' charges, and gives any maximum of the density on a bond between two like atoms of a non-metal or metalloid to those atoms.", "Electrons between the atoms, as in an electride, count as an atom's unless the density has a maximum there.", "The values leave out spin–orbit coupling."], "values": {"mean_charges_e": {"Mg": 1.55, "Sb": -0.52}, "charges_of_unlike_sites_e": {"Sb1": -0.58, "Sb2": -0.48}, "mean_basin_volumes_Å3": {"Mg": 7.8, "Sb": 34.8}}, "structure": {"cell": {"a": 8.823, "b": 8.726, "c": 5.832}, "sites": [["Mg", "4c", 0, 0.2316, 0.25], ["Sb", "4c", 0, 0.7289, 0.25], ["Sb", "8g", 0.2349, 0.9538, 0.25]], "relaxed_in": "r²SCAN+rVV10", "starting_structure": "a calculated one from the Alexandria database"}, "ground_state": {"method": "r²SCAN+rVV10", "program": "our DFT code", "energy_above_hull_meV_per_atom": 125, "magnetic_order": "none"}, "run_times": {"this_property": ["Our DFT code, r²SCAN+rVV10 single point with Bader charges (8 atoms, 384 k-points): 33 s on 4 vCPUs (Intel Xeon)."]}}